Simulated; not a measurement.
{"formula": "CaLaPd2", "space_group": "Amm2", "property": "relaxed structure and formation energy", "method": {"name": "r²SCAN", "program": "dft", "known_error": "On alloys and other crystals with few anions or none in our tests, it missed measured formation enthalpies by 0.05 eV per atom and volumes by 1.5% on average. Its competing phases and elements may have used one too. Put on one zero, their energies agreed within 0.13 meV per atom in nine of ten, but about one magnetic run in fifty ended in another state."}, "notes": ["A learned potential took the relaxation's first steps, and DFT finished it. No distortion of lower symmetry was looked for, except any that an order of spins or orbitals brings, so the crystal may be unstable against one.", "The hull is built from a list of measured and predicted phases of these elements, in the same method. Most of those were relaxed by a learned potential and then loosely by DFT, which in a few left the potential's cell as it was.", "In our tests the cohesive energies of 22 transition metals missed by 0.4 eV per atom on average, and a compound carries its elements' errors in proportion.", "The states at the Fermi level are averaged over about 0.1 eV.", "A label such as Pd1 counts that element's sites, in the structure's order.", "The formation energy is relative to fcc Ca, double hcp La and fcc Pd (ferromagnetic in r²SCAN, unlike the real metal; the moments lower that metal by about 10 meV per Pd atom)."], "caution": "Some of these results are doubtful; see the notes after them.", "structure": {"cell": {"a": 4.5, "b": 3.96, "c": 10.963}, "sites": [["Ca", "2a", 0, 0, 0], ["La", "2b", 0.5, 0, 0.2756], ["Pd", "2a", 0, 0, 0.7186], ["Pd", "2b", 0.5, 0, 0.5557]], "relaxed_in": "r²SCAN", "before_relaxation": {"source": "a calculated one from the Alexandria database", "space_group": "Amm2", "cell": {"a": 4.53, "b": 3.97, "c": 11.006}, "sites": [["Ca", "2a", 0, 0, 0], ["La", "2b", 0.5, 0, 0.2758], ["Pd", "2a", 0, 0, 0.7203], ["Pd", "2b", 0.5, 0, 0.5558]]}}, "values": {"formation_energy_eV_per_atom": -0.787, "energy_above_hull_meV_per_atom": 0, "cohesive_energy_eV_per_atom": 4.34, "band_gap_eV": 0.0, "states_at_fermi_level_per_eV_per_atom": 0.55, "unenhanced_sommerfeld_coefficient_mJ_per_K2_per_mol_of_atoms": 1.3, "density_g_per_cm3": 6.66, "volume_Å3_per_atom": 24.42, "magnetic_order": "none", "dimensions_of_bonding": 3, "is_polar": true, "nearest_neighbours_Å": {"Pd–Pd": 2.87, "Ca–Pd": 3.06, "La–Pd": 3.06}, "neighbours": {"Ca": "7 Pd (4 at 3.06, 1 at 3.09 and 2 at 3.11 Å)", "La": "7 Pd (4 at 3.06, 1 at 3.07 and 2 at 3.12 Å), 6 Ca (2 at 3.77 and 4 at 3.88 Å) and 2 La at 3.96 Å", "Pd1": "2 Pd at 2.87 Å, 4 La at 3.06 Å and 3 Ca (1 at 3.09 and 2 at 3.11 Å)", "Pd2": "2 Pd at 2.87 Å, 4 Ca at 3.06 Å and 3 La (1 at 3.07 and 2 at 3.12 Å)"}, "shortest_distances_of_other_pairs_Å": {"Ca–Ca": 3.96}, "lowest_mixture_of_other_formulas": [{"formula": "Ca3Pd2", "space_group": "R-3", "share_of_atoms": 0.417, "formation_energy_eV_per_atom": -0.621, "structure_is_from": "the Materials Project"}, {"formula": "La3Pd5", "space_group": "Fdd2", "share_of_atoms": 0.333, "formation_energy_eV_per_atom": -0.879, "structure_is_by_analogy": true}, {"formula": "LaPd", "space_group": "Cmcm", "share_of_atoms": 0.25, "formation_energy_eV_per_atom": -0.844, "structure_is_from": "the Materials Project"}], "energy_above_that_mixture_meV_per_atom": -24}, "notes_on_the_results": {"notes": ["Learned potentials relaxed some other structures of this formula and put them higher, and DFT didn't calculate them, so one may still be lower. The nearest is in space group Fm-3m, and is estimated to lie about 45 meV per atom higher.", "The relaxed crystal is itself among the listed phases, one from Alexandria.", "No lower state came from starting with parallel or opposed spins."]}, "run_times": {"relaxation_and_ground_state": ["The learned potential PET-MAD, first guess at the structure, which DFT may not use (4 atoms): 9 s on 4 vCPUs (AMD EPYC).", "r²SCAN single point, 8 runs: from 9 s (4 atoms, 320 k-points, light settings) to 32 s (8 atoms, 160 k-points, spin-polarised, light settings) on 4 vCPUs (AMD EPYC), summing to 2.3 min.", "r²SCAN single point, 2 runs (8 atoms, 192 k-points, spin-polarised, light settings): 13 to 17 s each on 16 vCPUs (AMD EPYC).", "r²SCAN relaxation (4 atoms, 420 k-points, 6 steps): 21 s on 4 vCPUs (AMD EPYC).", "r²SCAN relaxation (4 atoms, 2,160 k-points, 5 steps): 25 s on 16 vCPUs (AMD EPYC).", "r²SCAN single point with band energies (4 atoms, 480 k-points, bands at 358 k-points): 28 s on 4 vCPUs (AMD EPYC).", "Together these used 28 vCPU-minutes."]}}